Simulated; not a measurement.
{"formula": "MoMn2", "space_group": "P6_3/mmc", "property": "electric field gradients and quadrupole couplings", "method": {"name": "r²SCAN", "program": "dft", "known_error": "In our tests on 74 crystals, none a known magnet or with a U, 83 quadrupole couplings lay typically 10% from the measured ones, but small ones can be far off, and in four salts with nearly degenerate d orbitals Fe's Mössbauer splittings were mostly 1.6 to 3 times too large."}, "notes": ["The gradients are for atoms at rest. Vzz is the tensor's principal value of largest size. A coupling is the size of eQVzz/h, for the isotope's tabulated quadrupole moment Q (Stone, IAEA, INDC(NDS)-0833, 2021). A site's number counts its element's sites in the structure's order.", "The remaining notes are on the crystal's structure and ground state.", "r²SCAN can give a metal moments that are too large, or that the real one lacks, and can choose the wrong order."], "caution": "Some of these results are doubtful; see the notes after them.", "structure": {"cell": {"a": 4.901, "c": 7.805}, "sites": [["Mo", "4f", "1/3", "2/3", 0.0742], ["Mn", "2a", 0, 0, 0], ["Mn", "6h", 0.8269, 0.6538, 0.25]], "relaxed_in": "r²SCAN", "starting_structure": "a calculated one from the Open Quantum Materials Database"}, "values": {"sites": {"Mo": {"Vzz_1e21_V_per_m2": 4.43, "asymmetry": 0.64, "isotope": "95Mo", "quadrupole_coupling_size_MHz": 2.36, "highest_NQR_line_MHz": 0.662}, "Mn1": {"Vzz_1e21_V_per_m2": -2.86, "asymmetry": 0.08, "Vzz_axis": "at 34° to its shortest bond (to Mn)", "isotope": "55Mn", "quadrupole_coupling_size_MHz": 22.8, "highest_NQR_line_MHz": 6.84}, "Mn2": {"Vzz_1e21_V_per_m2": -1.11, "asymmetry": 0.79, "Vzz_axis": "at right angles to c", "isotope": "55Mn", "quadrupole_coupling_size_MHz": 8.86, "highest_NQR_line_MHz": 2.43}}}, "ground_state": {"method": "r²SCAN", "program": "dft", "energy_above_hull_meV_per_atom": 99, "magnetic_order": "antiferromagnetic"}, "notes_on_the_results": {"notes": ["By Löwdin's projections, Mn1's d orbitals hold 5.72 electrons, and dxy + dx²−y² − (dxz + dyz)/2 − dz² is −0.08, with z along the axis of Vzz; Mn2's d orbitals hold 5.73 electrons, and dxy + dx²−y² − (dxz + dyz)/2 − dz² is −0.01, with z along the axis of Vzz. These counts move charge from anions to cations, so they compare only between sites with like neighbours, and to about 0.03 electron. A positive imbalance makes Vzz more positive, but uneven p orbitals, which aren't counted, often outweigh it.", "At Mo, a coarser mesh of k-points may change the gradient by up to a quarter, or by 0.04 × 10²¹ V/m² where it is small.", "The gradients are those of the magnetic state, whose order, uneven filling of the orbitals or slight distortion can give a site a gradient or an asymmetry that the structure's symmetry forbids. Where it makes a site's atoms differ, the largest is given. Vzz runs from −1.11 to +0.99 at Mn2. An NQR line leaves out the hyperfine field of that order, which would split it.", "The remaining notes are on the crystal's structure and ground state.", "A non-collinear magnetic order, of which none was calculated, is likely to be lower.", "In its magnetic order, a distortion strains the crystal by up to 0.5% and shifts atoms by up to 0.05 Å, which is averaged out in the structure that is given."]}, "run_times": {"this_property": ["r²SCAN single point with electric field gradients, 2 runs (24 atoms, spin-polarised): 65 s (280 k-points) and 2.0 min (600 k-points) on 16 vCPUs (AMD EPYC).", "r²SCAN single point (24 atoms, 280 k-points, spin-polarised): 86 s on 16 vCPUs (AMD EPYC).", "Together these used 73 vCPU-minutes."]}}